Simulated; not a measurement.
{"formula": "SrY2O4", "space_group": "Fd-3m", "property": "doping limits", "method": {"name": "r²SCAN supercells of the charged native defects, at one k-point, corrected for their size, and set against HSE06's band edges", "program": "VASP 6.6.1, with our DFT code for the band edges and the permittivity, and pydefect 0.10.1 for the correction", "known_error": "Where two crystals' limits differed by 0.75 eV or more, the one with the lower value had reached the higher measured carrier density in 26 of 26 p-type pairs, mostly against three oxides, and 36 of 47 n-type ones, and in wide gaps the limits can be too hopeful by 0.7 eV or more."}, "notes": ["The limits are from vacancies of Sr, Y and O; interstitial Sr, Y and O; the antisites O on Sr, O on Y, Sr on O, Y on O, Y on Sr and Sr on Y. Net charges are in brackets, with any spin. With its electrons paired, each is taken at its usual charges, or, if it has none, at growing charges of both signs, up to one that is too great for it, and beyond 4 only as far as its ions' full charges lead. Unpaired electrons are tried where one of those states has a level for them. A listed state needn't be the defect's stable one anywhere in the gap, and at a high charge may include carriers that the host traps beside it. The supercell has 56 atoms, and its images lie 9.8 Å apart. There, at one mean-value k-point, away from Γ, VASP relaxed 71 defect structures with PBEsol, and then, with r²SCAN, each defect's best at each charge that it held. A relaxation stops, often at its first step in the second functional, once it is predicted to gain under 4 meV more in the first or 8 meV in the second, and that gain is counted. One that runs out of steps may have up to 50 meV left. The size correction (after Kumagai and Oba) uses a static permittivity of 13.0.", "A limit is the Fermi level at which the first of these native defects costs nothing, and says nothing of whether a dopant dissolves or is shallow.", "The remaining notes are on the crystal's structure and ground state.", "The gap in r²SCAN is typically 20 to 30% too narrow, by our tests."], "caution": "Some of these results are doubtful; see the notes after them.", "structure": {"origin_choice": 2, "cell": {"a": 9.78}, "sites": [["Sr", "8a", 0.125, 0.125, 0.125], ["Y", "16d", 0.5, 0.5, 0.5], ["O", "32e", 0.2669, 0.2669, 0.2669]], "relaxed_in": "r²SCAN", "starting_structure": "a calculated one from the Open Quantum Materials Database"}, "values": {"host_band_gap_eV": 5.28, "p_type_limit_above_valence_band_eV": 1.45, "n_type_limit_below_conduction_band_eV": 0.2, "growth_for_these_limits": "the best for each doping"}, "ground_state": {"method": "r²SCAN", "program": "our DFT code", "energy_above_hull_meV_per_atom": 26, "magnetic_order": "none"}, "notes_on_the_results": {"notes": ["Aligned by the mean electrostatic potential, HSE06's valence-band top lies 0.72 eV below r²SCAN's, and its conduction-band bottom 0.19 eV above r²SCAN's, whose gap is 4.36 eV with the supercell's settings. The chemical potentials are bounded by the crystal's competing phases, calculated in our DFT code with r²SCAN at 0 K, and by O₂ at 1000 K and 1 bar, with free energies from CODATA and the NIST-JANAF tables. Any lower form of its own formula is ignored. These energies put the crystal 16 meV per atom above its competing phases of other formulas, which is within the functional's error, so it is taken as level with them, which narrows the chemical potentials' range or fixes them.", "p-type limit: 1.45 eV, counted from the valence-band top into the gap. With the Fermi level there, Y on Sr (+) costs nothing. This is with chemical potentials, counted from the elements at 0 K, of −4.85 eV for Sr, −8.03 eV for Y and −1.10 eV for O, in equilibrium with O₂ gas at 1000 K and 1 bar, solid SrO from the Materials Project and solid Y₂O₃ from the Materials Project.", "In that growth, with the Fermi level at the valence-band top, the formation energies, in the order in which the donors would pin it, are −1.45 eV for Y on Sr (+), −0.86 eV for the O vacancy (2+), −0.83 eV for interstitial Sr (2+), −1.08 eV for Sr on O (4+), −0.99 eV for Y on O (5+), −0.32 eV for interstitial Y (3+), 1.04 eV for Y on O (4+, spin 1/2), 1.21 eV for Sr on O (3+, spin 1/2), 4.62 eV for Y on O (3+), 1.67 eV for the O vacancy (+, spin 1/2), 3.94 eV for interstitial Y (2+, spin 1/2), 4.10 eV for O on Sr (2+, spin 1), 4.88 eV for Sr on O (2+), 4.16 eV for interstitial Sr (+, spin 1/2), 8.66 eV for Y on O (2+, spin 1/2), 4.75 eV for O on Sr (+, spin 1/2), 5.99 eV for O on Y (+, spin 1), 9.67 eV for Sr on O (+, spin 1/2) and 13.34 eV for Y on O (+, spin 1). Y on Sr (+) has 4 O at 2.20 Å, where Sr had 4 O at 2.40 Å.", "n-type limit: 0.20 eV, counted from the conduction-band bottom into the gap. With the Fermi level there, Sr on Y (−) costs nothing. This is with chemical potentials, counted from the elements at 0 K, of 0.00 eV for Sr, −0.75 eV for Y and −5.95 eV for O, in equilibrium with elemental Sr, solid SrO from the Materials Project and solid Y₂O₃ from the Materials Project.", "In that growth, with the Fermi level at the conduction-band bottom, the formation energies, in the order in which the acceptors would pin it, are −0.20 eV for Sr on Y (−), 1.48 eV for the Y vacancy (3−), 1.20 eV for interstitial O (2−), 3.50 eV for O on Y (5−), 1.85 eV for the Sr vacancy (2−), 5.82 eV for O on Y (4−, spin 1/2), 7.44 eV for O on Y (3−), 8.63 eV for Y on O (3−), 3.81 eV for interstitial O (−, spin 1/2), 8.14 eV for O on Sr (2−), 10.95 eV for O on Y (2−, spin 1/2), 5.87 eV for the Sr vacancy (−, spin 1/2), 6.66 eV for Y on O (−, spin 1), 11.66 eV for O on Sr (−, spin 1/2) and 14.98 eV for O on Y (−). Where a defect costs more at a greater charge, by these energies it never takes that charge with the Fermi level in the gap. For O on Sr (4−) there is only a rough estimate from PBEsol, by which it would pin the Fermi level later. Sr on Y (−) has 6 O at 2.49 Å, where Y had 6 O at 2.29 Å.", "HSE06 often falls short in a gap this wide. DD-RSH-CAM, a hybrid whose exact exchange follows the crystal's screening in r²SCAN, puts the band edges 6.8 eV apart, by our DFT code and without spin–orbit coupling. In oxides that is often 0.5 eV or more too wide. With its edges in place of HSE06's, the same defects would give a p-type limit of 2.59 eV and an n-type limit of 0.62 eV. In our tests on four oxides and nitrides, published n-type limits lay within about 0.2 eV of DD-RSH-CAM's, and three p-type ones between the two hybrids'.", "O on Sr (4+), O on Sr (3+), O on Y (3+), O on Y (2+) and the Y vacancy (2−) are left out, since each doesn't hold that charge here, and takes electrons from the valence band or from distant atoms. Sr on O (2−), Sr on O (−) and Y on O (2−) are left out, since each doesn't hold that charge here, and gives electrons to the conduction band or to distant atoms. Whether a defect holds a charge was tested only in PBEsol or r²SCAN, so a state that is left out might be held with the Fermi level between r²SCAN's band edge and HSE06's. A hole or an electron in a wide orbital that is made of a band's own states is taken to move with that band's edge from r²SCAN to HSE06. The formation energies above include that change, which is 0.19 eV for Y on O (−, spin 1) and 0.78 eV for Y on O (3−).", "The remaining notes are on the crystal's structure and ground state.", "The crystal lies 26 meV per atom above another structure of this formula, a measured one (COD 2002282) in space group Pnma."]}, "run_times": {"this_property": ["Our DFT code, r²SCAN single point (14 atoms, 4×4×4 k-mesh): 7 s on 4 vCPUs (AMD EPYC).", "Our DFT code, HSE06 single point with band energies (14 atoms, 3×3×3 k-mesh, bands at 1 k-point): 18 s on 16 vCPUs (AMD EPYC).", "Our DFT code, r²SCAN single point with band energies (14 atoms, 5×5×5 k-mesh, bands at 4 k-points): 9 s on 4 vCPUs (AMD EPYC).", "Our DFT code, r²SCAN DFPT Γ-point phonons, permittivity and Born charges with their ground state (14 atoms, 4×4×4 k-mesh, further k-points of its own for the field's response): 29 s on 16 vCPUs (AMD EPYC).", "pydefect, finite-size charge corrections, 110 runs: 2 to 3 s each on 4 vCPUs, summing to 3.7 min.", "Our DFT code, r²SCAN DFPT permittivity and Born charges with their ground state (14 atoms, 4×4×4 k-mesh, further k-points of its own for the field's response): 11 s on 16 vCPUs (AMD EPYC).", "Our DFT code, RPA@r²SCAN dielectric matrix at one q-point with its ground state (14 atoms, 4 k-points, 976 empty bands, 150 eV screening cutoff): 15 s on 16 vCPUs (AMD EPYC).", "Our DFT code, DD-RSH-CAM single point (14 atoms, 3×3×3 k-mesh): 16 s on 16 vCPUs (AMD EPYC).", "Our DFT code, DD-RSH-CAM's screened stand-in single point with band energies (14 atoms, 3×3×3 k-mesh, bands at 1 k-point): 20 s on 16 vCPUs (AMD EPYC).", "Its runs, timed or not, include those on the perfect crystal, and any on an element, but not those behind its hull of competing phases."]}}